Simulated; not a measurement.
{"formula": "K2AgVS4", "space_group": "Fddd", "property": "the band gap in LAK, TASK, mTASK or HLE17, semilocal stand-ins for a hybrid", "method": {"name": "a meta-GGA made for gaps, starting from the crystal as relaxed in r²SCAN+rVV10", "program": "VASP 6.6.1", "settings": {"functional": "TASK"}, "run_in": "TASK", "in_general": "Each meta-GGA is self-consistent on the ground state's structure and magnetic order, without spin–orbit coupling. In our tests against measured gaps, mean errors for s–p semiconductors and wide-gap insulators were: TASK +0.1 and −0.5 eV, mTASK +0.4 and +0.5, LAK −0.2 and −2.4, HLE17 −0.3 and −1.7, and r²SCAN −0.6 and −2.5. All were low for oxides with empty d shells, and TASK averaged −0.7 in oxides and fluorides. VASP gives the levels, and our own scripts find the band edges. Any check in GPAW calls Libxc through a wrapper of our own for LAK and HLE17, and makes some of its PAW files afresh."}, "structure": {"origin_choice": 2, "cell": {"a": 5.765, "b": 12.811, "c": 21.943}, "sites": [["K", "16g", 0.125, 0.125, 0.443], ["Ag", "8a", 0.125, 0.125, 0.125], ["V", "8b", 0.125, 0.125, 0.625], ["S", "32h", 0.0787, 0.2733, 0.9332]], "relaxed_in": "r²SCAN+rVV10", "starting_structure": "a measured one from the Crystallography Open Database"}, "values": {"band_gap_in_TASK_in_eV": 1.8, "excess_of_the_least_direct_gap_over_the_band_gap_in_TASK_in_eV": 0.06}, "notes_on_the_results": {"notes": ["Band gap in TASK, by VASP, on the structure that r²SCAN+rVV10 gave: 1.80 eV, indirect, from a point near k = (0.5, 0, 0) to Γ. The least direct gap is 1.86 eV, at a point near k = (0.5, 0, 0). Here k is in the reciprocal axes of the conventional cell.", "Band gap in r²SCAN+rVV10 itself, by our DFT code in the ground state: 1.53 eV, indirect, from a point near k = (0.49, 0, 0) to Γ."]}, "run_times": {"this_calculation": ["VASP, TASK ground state and band-edge search (16 atoms, 32 k-points): 16 min on 16 vCPUs (AMD EPYC)."]}}